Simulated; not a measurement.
{"title": "First ligand exchange, on β-Si₃N₄(0001) with 6.0 NH₂ and 6.0 NH per nm²: SbCl₃ binds at N–H and loses Cl as HCl", "sort": "first ligand exchange", "process": "Steps of this sort occur in a precursor's half-cycle of atomic layer deposition. These molecules and this surface are one of many combinations that were calculated for comparison, and need not be a working process.", "equation": "N–H* + SbCl₃ → N–SbCl₂* + HCl", "notation": "A star marks what is bound to the surface.", "surface": "β-Si₃N₄(0001) with 6.0 NH₂ and 6.0 NH per nm²", "molecules": ["SbCl₃, antimony trichloride", "HCl, hydrogen chloride"], "series": [{"series": "on several surfaces: SbCl₃ binds at X–H and loses Cl as HCl", "what_changes": "the surface", "here": "β-Si₃N₄(0001) with 6.0 NH₂ and 6.0 NH per nm²"}, {"series": "on β-Si₃N₄(0001) with 6.0 NH₂ and 6.0 NH per nm²: MCl₃ binds at N–H and loses Cl as HCl", "what_changes": "the central atom M", "here": "Sb"}, {"series": "on β-Si₃N₄(0001) with 6.0 NH₂ and 6.0 NH per nm²: SbL₃ binds at N–H and loses L as HL", "what_changes": "the ligand L", "here": "Cl"}], "method": {"slab": "The slab was cut from the bulk crystal, with five atomic planes. Its lowest layers are held at the bulk's places, and their cut bonds are capped with H. Its top was annealed with the learned potential PET-MAD-S 1.6, and r²SCAN+rVV10 then chose among several forms. The cell has r²SCAN+rVV10's own lattice constants. The crystal's own narrow channels run straight through the slab, to its held back. For this record DFT relaxed all but the 60 held atoms of the slab's 159 (Si₄₅N₆₉H₄₅), in a periodic cell of 13.16 by 13.16 Å at 120° (1.50 nm²) that is 25 Å high.", "dft": "Plane-wave PAW DFT in our DFT code, with a cutoff of 510 eV (around which the plane waves fade out), the Γ point alone, Gaussian smearing of 0.01 eV and a dipole correction. Each gas is one molecule in a box, at the same cutoff. Structures were converged on r²SCAN+rVV10's own forces, to 0.03 eV/Å unless a doubt says otherwise, by our optimiser, in which a learned potential only chooses the next point. Each energy is then a single point with a search for lower electronic states, magnetic ones included. The values in HSE06-D3(BJ), rev-vdW-DF2, RPBE and ωB97M-V are such single points on r²SCAN+rVV10's structures, and not those methods' own minima or saddles. RPBE has no dispersion term, so can put a state that dispersion binds, as it does a large adsorbed molecule, far too high.", "search": "Paths were searched with the potential PET-MAD (PET-MAD-S 1.6, learned from r²SCAN without spin), with D3(BJ) added. From 26 choices of reacting atoms it relaxed 234 poses with the bonds half made, tried to climb from 35 of them to saddles, and drove the bonds from 20 other starts, and found 30 paths, repeats included. The choices were of these sorts: at an NH₂ bonded to one Si, with that group's own hydrogen; at an NH₂ bonded to one Si, with the proton brought to an NH bonded to two Si; at an NH₂ bonded to one Si, with the proton brought to an NH₂ bonded to one Si; at an NH bonded to two Si, with that group's own hydrogen; at an NH bonded to two Si, with the proton brought to an NH₂ bonded to one Si; at an NH bonded to two Si, with the proton brought to an NH bonded to two Si; at an NH bonded to two Si, with that group's own hydrogen, from a start that also touches an NH₂ bonded to one Si; at an NH₂ bonded to one Si, with that group's own hydrogen, from a start that also touches an NH bonded to two Si; and 1 more. A second learned potential made 156 further searches for saddles and relaxed 200 poses of the adsorbed gas. The path that is given began as the second potential's proposal. 9 of the lowest paths were then tried in DFT. The record gives one that runs downhill from the gas if there is one, and otherwise the lowest, preferring those without side reactions. A lower path, or another reaction altogether, may exist. Any barrier between the gas and the path's start wasn't searched for in DFT.", "clusters": "A value “on a cluster” is the slab's in ωB97M-V, plus the named method's less ωB97M-V's on H11Cl3N3SbSi3, which is cut from each structure around the reacting atoms, with H on its 8 cut bonds. A gas is its own cluster. Those runs are our DFT code's, all-electron and scalar-relativistic, with the functionals in x2c-TZVPPall with added diffuse functions, and with no counterpoise correction. CCSD(T) is on restricted Hartree–Fock orbitals, with a frozen core and frozen natural orbitals, in x2c-TZVPPall, and MP2 adds the step to x2c-QZVPPall with diffuse functions, without extrapolating. Whatever the cluster leaves out, such as most of a molecule's binding by dispersion, stays the hybrid's. As a test of the cut, the change from r²SCAN+rVV10 to ωB97M-V in the reaction energy differs by 0.06 eV between cluster and slab, or 17% of that value.", "zero_point_terms": "They are harmonic, from the vibrations of 12 atoms at and around the reacting bonds, with all the others held. Each is for r²SCAN+rVV10's own states, and needn't suit a method whose value is between others.", "warnings": "The optimiser's points go through the program's interface for dynamics, which can warn of a trajectory's energy whenever the search jumps to an unrelated structure. A real change of electronic state at a given structure shows against its single point, and is then listed as a doubt."}, "known_errors": ["This sort of step missed our check against measurements. Against 4 measured apparent activation energies, of silanes with silica's OH and of water with Al–CH₃, with zero-point terms added, r²SCAN+rVV10 was off by 0.27 eV on average (31% of their mean size), and too low in 2. On the same structures the error was 0.26 eV (30%) in HSE06-D3(BJ), 0.28 eV (33%) in rev-vdW-DF2, 0.48 eV (56%) in RPBE. Of 5 differences over 0.3 eV between those cases, r²SCAN+rVV10 had the right sign in 3, and was off by 0.45 eV (55%) on average. One reference was measured in supercritical CO₂, and one is our slope through two measured rates. No barrier of a metal precursor, or on a nitride, was checked. As a rough test of energies, one molecule's ligand exchanges in r²SCAN+rVV10 released this share of a whole cycle's measured heat, which includes the film's condensation: 72% for Al₂O₃.", "In 97 random steps of this kind, searched with one potential, a second search with twice the tries found a path more than 0.1 eV lower, or one with no barrier, in 16, where barriers averaged 0.9 eV. Three slower ones hadn't ended, and neither search can find a mechanism that wasn't among its routes.", "On our structures, mostly of non-metals, VASP's single points repeated 133 of r²SCAN+rVV10's barriers to 0.008 eV on average (1% of their mean size), and 159 reaction energies to 0.012 eV (1%). A finer k-mesh moved such values by under 0.01 eV on average (under 1%), and by 0.17 eV at most.", "Energies are electronic ones, extrapolated to no smearing, with no zero-point, thermal or entropy terms and no spin–orbit coupling. They hold for this slab and coverage, and the slab's size wasn't varied for this case."], "doubts": ["Some of these results are doubtful; see the notes after them."], "reacting_bonds": {"site_and_mechanism": "at an NH₂ bonded to one Si, with that group's own hydrogen, from a start that also touches an NH bonded to two Si (as the search began, since a pair that it drew together doesn't meet on the path)", "bonds_to_form": ["Sb160–N153"], "bonds_to_break": ["N153–H156", "Sb160–Cl162"], "pairs_that_the_search_drew_together": ["Sb160–N101", "H156–Cl162"]}, "outcome": "No saddle was found. The atoms were dragged into the product's bonding, and fell out of it when they were let go. So as far as it was followed, the step needs only the rise to the products apart. The rest of the way to the gas wasn't calculated.", "values": [{"quantity": "rise with no saddle", "definition": "The energy of the products apart less that of the adsorbed complex. r²SCAN+rVV10 found no saddle on the way. The other methods didn't test for one.", "eV": {"r²SCAN+rVV10": 1.65, "CCSD(T) on a cluster": 1.5, "HSE06-D3(BJ)": 1.59, "rev-vdW-DF2": 1.6, "RPBE": 1.27, "ωB97M-V": 1.57}, "agreement": "The slab's 4 methods with dispersion span 0.08 eV, or 5% of r²SCAN+rVV10's value.", "zero_point_term_to_add_eV": {"r²SCAN+rVV10": -0.16}}, {"quantity": "adsorption energy", "definition": "The energy of the adsorbed complex less that of the reactants apart. It's negative where the gas binds, before it reacts. Only places near the reacting sites were searched.", "eV": {"r²SCAN+rVV10": -1.31, "CCSD(T) on a cluster": -1.29, "HSE06-D3(BJ)": -1.49, "rev-vdW-DF2": -1.18, "RPBE": -0.08, "ωB97M-V": -1.31}, "agreement": "The slab's 4 methods with dispersion agree on the sign, and span 0.31 eV, or 24% of r²SCAN+rVV10's value. RPBE, without dispersion, has the same sign as r²SCAN+rVV10.", "zero_point_term_to_add_eV": {"r²SCAN+rVV10": 0.02}}, {"quantity": "reaction energy", "definition": "The energy of the products apart less that of the reactants apart. It's negative where the step releases energy. The surface after was relaxed from this path's end, and may not be in its lowest form.", "eV": {"r²SCAN+rVV10": 0.35, "CCSD(T) on a cluster": 0.21, "HSE06-D3(BJ)": 0.1, "rev-vdW-DF2": 0.42, "RPBE": 1.18, "ωB97M-V": 0.26}, "agreement": "The slab's 4 methods with dispersion agree on the sign, and span 0.32 eV, or 91% of r²SCAN+rVV10's value. RPBE, without dispersion, has the same sign as r²SCAN+rVV10.", "zero_point_term_to_add_eV": {"r²SCAN+rVV10": -0.13}}, {"quantity": "reaction energy to the lowest product found", "definition": "The same equation's energy, to the lowest product of a separate search over sites and conformers, which a learned potential proposed and DFT relaxed. No path to that product was calculated. This case's series take this value. Its route or site, before it relaxed: at an NH₂ bonded to one Si, with the proton brought to an NH bonded to two Si. In it N104 is bonded to H128, Si68 and Si91; N134 is bonded to H140, Si86 and Sb160; Sb160 is bonded to N134, Cl162 and Cl163.", "eV": {"r²SCAN+rVV10": 0.21, "HSE06-D3(BJ)": 0.04, "rev-vdW-DF2": 0.26, "RPBE": 0.75, "ωB97M-V": 0.13}, "agreement": "The slab's 4 methods with dispersion agree on the sign, and span 0.22 eV, or 105% of r²SCAN+rVV10's value. RPBE, without dispersion, has the same sign as r²SCAN+rVV10."}], "states": {"about": "All of these are r²SCAN+rVV10's, unless a key names another method. An atom's number is its place in the cell, and a bonded neighbour is any atom within about 1.3 times the sum of the covalent radii, which at a saddle can be a mere contact. Energies count from the surface before the step, with any arriving gas far away. Stiff vibrations are the harmonic ones above 1300 cm⁻¹, of the atoms around the reacting bonds alone. A slab's gap and edges are those of the whole thin slab at its k-points, surface states and underside included, so they aren't the material's own. Where a molecule has no bound empty level, its LUMO is a state of its box. The dipole is the whole cell's, and is positive where its positive end is on top.", "in_order": [{"state": "the surface before the step", "is": "a minimum", "lengths_Å": {"N153–H156": 1.01}, "stiff_vibrations_per_cm": [1537, 3421, 3522, 3623], "bonded_neighbours_Å": {"N101": "H125 1.02, Si65 1.71, Si89 1.71", "N153": "H159 1.01, H156 1.01, Si93 1.73", "H156": "N153 1.01"}, "bader_charges_e": {"N101": -2.03, "N153": -1.57, "H156": 0.36}, "gap_eV": {"r²SCAN+rVV10": 3.73, "HSE06-D3(BJ)": 4.21}, "band_edges_from_the_vacuum_eV": {"r²SCAN+rVV10": {"highest_filled": -4.25, "lowest_empty": -0.52}, "HSE06-D3(BJ)": {"highest_filled": -4.84, "lowest_empty": -0.63}}, "dipole_e_Å": 0.76}, {"state": "the arriving gas", "is": "a molecule of SbCl₃", "lengths_Å": {"Sb160–Cl162": 2.34}, "bonded_neighbours_Å": {"Sb160": "Cl163 2.34, Cl162 2.34, Cl161 2.34", "Cl162": "Sb160 2.34"}, "bader_charges_e": {"Sb160": 1.61, "Cl162": -0.54}, "homo_lumo_gap_eV": {"r²SCAN+rVV10": 5.18, "HSE06-D3(BJ)": 5.82}}, {"state": "the adsorbed complex", "is": "a minimum off the path, the lowest that was found with the gas whole, which may lie at another site", "energy_eV": -1.31, "lengths_Å": {"Sb160–Cl162": 2.41, "Sb160–N134": 2.94, "Sb160–N153": 2.94}, "stiff_vibrations_per_cm": [1541, 3474, 3498, 3563], "bonded_neighbours_Å": {"N134": "H140 1.01, H137 1.02, Si86 1.75", "N153": "H159 1.01, H156 1.02, Si93 1.75", "Sb160": "Cl162 2.41, Cl163 2.41, Cl161 2.41", "Cl162": "Sb160 2.41"}, "bader_charges_e": {"N134": -1.55, "N153": -1.55, "Sb160": 1.64, "Cl162": -0.6, "sum over the atoms from the gas": -0.15}, "gap_eV": {"r²SCAN+rVV10": 3.4, "HSE06-D3(BJ)": 4.21}, "dipole_e_Å": -0.3}, {"state": "the path's start", "is": "a minimum", "energy_eV": -0.43, "lengths_Å": {"Sb160–N153": 2.12, "N153–H156": 1.1, "Sb160–Cl162": 4.41, "Sb160–N101": 3.17, "H156–Cl162": 1.86}}, {"state": "the path's end", "is": "no minimum, but the point to which the atoms were dragged", "energy_eV": 0.06, "lengths_Å": {"Sb160–N153": 2.01, "N153–H156": 2.88, "Sb160–Cl162": 4.79, "Sb160–N101": 3.19, "H156–Cl162": 1.29}}, {"state": "the surface after the step", "is": "a minimum", "lengths_Å": {"Sb160–N153": 2.0, "Sb160–N101": 3.21}, "stiff_vibrations_per_cm": [3378, 3498], "bonded_neighbours_Å": {"N101": "H125 1.02, Si65 1.71, Si89 1.71", "N153": "H159 1.02, Si93 1.72, Sb160 2.00", "Sb160": "N153 2.00, Cl161 2.41, Cl163 2.44"}, "bader_charges_e": {"N101": -2.02, "N153": -1.69, "Sb160": 1.65}, "gap_eV": {"r²SCAN+rVV10": 3.57, "HSE06-D3(BJ)": 4.4}, "band_edges_from_the_vacuum_eV": {"r²SCAN+rVV10": {"highest_filled": -5.34, "lowest_empty": -1.77}, "HSE06-D3(BJ)": {"highest_filled": -5.93, "lowest_empty": -1.54}}, "dipole_e_Å": -0.14}, {"state": "the leaving gas", "is": "a molecule of HCl", "lengths_Å": {"H156–Cl162": 1.28}, "stiff_vibrations_per_cm": [2969], "bonded_neighbours_Å": {"H156": "Cl162 1.28", "Cl162": "H156 1.28"}, "bader_charges_e": {"H156": 0.29, "Cl162": -0.29}, "homo_lumo_gap_eV": {"r²SCAN+rVV10": 7.77, "HSE06-D3(BJ)": 8.29}}]}, "structures": {"about": "Positions in Å of the reacting groups and the atoms that hold them, with the vacuum along +z. The slab is periodic in its plane, so two bonded atoms may be printed a cell apart. The minima and saddles are r²SCAN+rVV10's.", "the path's start": "Si65 5.06 9.18 11.54; Si89 3.90 11.63 13.02; Si93 7.76 8.95 12.97; N101 4.54 10.03 12.94; H125 3.93 9.42 13.49; N153 6.78 9.16 14.47; H156 7.49 9.38 15.27; H159 6.24 10.02 14.35; Sb160 5.24 7.84 15.11; Cl161 6.61 6.67 16.64; Cl162 8.79 10.15 16.36; Cl163 4.59 9.52 16.71", "the surface after the step": "Si65 5.07 9.19 11.55; Si89 3.89 11.63 13.02; Si93 7.73 8.96 13.03; N101 4.52 10.04 12.92; H125 3.97 9.42 13.52; N153 6.87 9.09 14.52; H159 6.55 10.05 14.69; Sb160 5.38 7.93 15.17; Cl161 6.66 6.65 16.77; Cl163 4.69 9.66 16.74"}, "notes_on_the_results": {"doubts": ["The path's start is a minimum at -0.43 eV in r²SCAN+rVV10, in which Sb160–Cl162 parted already. No saddle was located for that, and the path covers only the way on from there."]}, "run_times": ["search for the step's paths with the learned potential PET-MAD and D3(BJ) (163 atoms): 11,687 s on 16 vCPUs (AMD EPYC).", "first guesses at the step's saddles with the learned potential PET-MAD and D3(BJ) (163 atoms): 625 s on 16 vCPUs (AMD EPYC).", "searches for saddles and their ends with a learned potential, and not DFT, 3 runs (163 atoms): 33 to 381 s each on one shared H100.", "turning groups about their bonds, with no energies: 4 s on 4 vCPUs (AMD EPYC).", "relaxations with a learned potential, and not DFT, 2 runs (161 to 163 atoms): 36 to 37 s each on one shared H100.", "checks of the proposed structures with the learned potential PET-MAD and D3(BJ), 2 runs (163 atoms): 47 to 272 s each on 8 vCPUs (AMD EPYC, Intel Xeon).", "r²SCAN+rVV10 relaxation in our DFT code, with the learned potential PET-MAD choosing the steps, 9 runs (159 to 163 atoms): 33 to 108 s each on 16 vCPUs (AMD EPYC, Intel Xeon).", "r²SCAN+rVV10 single point in our DFT code, with a search for lower electronic states, 11 runs (159 to 163 atoms): 46 to 160 s each on 16 vCPUs (AMD EPYC, AMD EPYC 9755, Intel Xeon, Intel Xeon 6975P-C, Intel Xeon Platinum 8259CL).", "r²SCAN+rVV10 relaxation of a molecule in our DFT code, with the learned potential PET-MAD choosing the steps, 2 runs (2 to 4 atoms): 11 to 18 s each on 8 vCPUs (AMD EPYC).", "r²SCAN+rVV10 single point of a molecule in our DFT code, with a search for lower electronic states, 2 runs (2 to 4 atoms): 17 to 56 s each on 8 vCPUs (AMD EPYC, Intel Xeon).", "r²SCAN+rVV10 search for saddles and their ends in our DFT code, with the learned potential PET-MAD choosing the steps (163 atoms): 2,367 s on 16 vCPUs (Intel Xeon).", "search for the lowest product with the learned potential PET-MAD and D3(BJ) (163 atoms): 617 s on 16 vCPUs (AMD EPYC).", "rev-vdW-DF2 single point in our DFT code, with a search for lower electronic states, 2 runs (159 to 161 atoms): 39 to 41 s each on 16 vCPUs (AMD EPYC).", "RPBE single point in our DFT code, with a search for lower electronic states, 2 runs (159 to 161 atoms): 28 to 32 s each on 16 vCPUs (AMD EPYC, Intel Xeon).", "HSE06-D3(BJ) single point in our DFT code, with a search for lower electronic states (161 atoms): 14 s on one H100.", "ωB97M-V single point in our DFT code, with a search for lower electronic states (161 atoms): 25 s on one H100.", "rev-vdW-DF2 single point of a molecule in our DFT code, with a search for lower electronic states, 2 runs (2 to 4 atoms): 16 to 25 s each on 8 vCPUs (AMD EPYC, AMD EPYC 9755).", "RPBE single point of a molecule in our DFT code, with a search for lower electronic states, 2 runs (2 to 4 atoms): 12 to 26 s each on 8 vCPUs (AMD EPYC, Intel Xeon).", "HSE06-D3(BJ) single point of a molecule in our DFT code, with a search for lower electronic states, 2 runs (2 to 4 atoms): 10 to 20 s each on 8 vCPUs (AMD EPYC, AMD EPYC 9755).", "ωB97M-V single point of a molecule in our DFT code, with a search for lower electronic states, 2 runs (2 to 4 atoms): 39 to 44 s each on 8 vCPUs (AMD EPYC).", "HSE06-D3(BJ) single point in our DFT code, with a search for lower electronic states (159 atoms): 13 s on one H200.", "ωB97M-V single point in our DFT code, with a search for lower electronic states (159 atoms): 23 s on one H200.", "rev-vdW-DF2 single points on 2 structures in our DFT code, with a search for lower electronic states (163 atoms): 140 s on 16 vCPUs (Intel Xeon).", "RPBE single points on 2 structures in our DFT code, with a search for lower electronic states (163 atoms): 80 s on 16 vCPUs (AMD EPYC 9755).", "HSE06-D3(BJ) single points on 2 structures in our DFT code, with a search for lower electronic states (163 atoms): 27 s on one H100.", "ωB97M-V single points on 2 structures in our DFT code, with a search for lower electronic states (163 atoms): 58 s on one H100.", "r²SCAN+rVV10 force constants by finite differences in our DFT code, 3 runs (159 to 163 atoms): 514 to 771 s each on 16 vCPUs (AMD EPYC).", "r²SCAN+rVV10 force constants by finite differences in our DFT code, 2 runs (2 to 4 atoms): 33 to 66 s each on 8 vCPUs (AMD EPYC).", "single points of a molecule or a capped cluster in HSE06-D3(BJ), ωB97M-V, r²SCAN+rVV10, in a triple-zeta basis, in our DFT code, 5 runs (2 to 21 atoms): 3 to 31 s each on 8 vCPUs (AMD EPYC, AMD EPYC 9755, Intel Xeon).", "CCSD(T) of a molecule or a capped cluster in a triple-zeta basis, with MP2 in a quadruple-zeta one, in our DFT code (17 atoms): 34 s on 16 vCPUs (Intel Xeon).", "CCSD(T) of a molecule or a capped cluster in a triple-zeta basis, with MP2 in a quadruple-zeta one, in our DFT code, 2 runs (2 to 4 atoms): 3 to 50 s each on 8 vCPUs (AMD EPYC 9755, Intel Xeon).", "CCSD(T) of a molecule or a capped cluster in a triple-zeta basis, with MP2 in a quadruple-zeta one, in our DFT code, 2 runs (19 to 21 atoms): 74 to 623 s each on 32 vCPUs (AMD EPYC, Intel Xeon)."]}